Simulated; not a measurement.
{"formula": "K2ScNpS4", "space_group": "P2/m", "property": "Mössbauer parameters", "of": {"nucleus": "237Np"}, "method": {"name": "r²SCAN+rVV10", "program": "dft", "known_error": "In our tests its isomer shifts missed 6 measured ones by 6 mm/s on average, of a range of 92."}, "notes": ["The parameters are for atoms at rest. They are calculated with harder PAW data than usual. Velocities are for the γ ray of 59.54 keV. The coupling is eQVzz, for the ground level's tabulated quadrupole moment Q of +3886 mb (Stone, IAEA, INDC(NDS)-0833, 2021).", "The isomer shift is against NpAl₂, from the density at the nucleus by a straight line that is fitted to the measured shifts of 6 sites. So few sites, of which only one is in a metal, make the known error itself unsure. The one of Np(VI) was missed by 16 mm/s when it was left out of the fit. We haven't compared this nucleus's calculated couplings with measured ones.", "Spin–orbit coupling is left out, which can move the gradients at and beside Np. In our tests it moved some heavy elements' by next to nothing, and Bi's in Bi₂Se₃ by over half.", "The gradients are those of the magnetic state, whose order, uneven filling of the orbitals or slight distortion can give a site a gradient or an asymmetry that the structure's symmetry forbids.", "The remaining notes are on the crystal's structure and ground state.", "A partly filled 5f shell has several states in r²SCAN, and a calculation can end in one that is up to 0.1 eV per atom above the lowest, with another gap and another ranking of the magnetic orders.", "The ground state's moments on neptunium are the spins alone, without the orbital moments that spin–orbit coupling brings. The real moments on neptunium, and their order, may be quite different, or they may vanish.", "r²SCAN puts the filled 5f levels of neptunium too high and the empty ones too low, so the real gap may be much wider than r²SCAN's.", "With spin–orbit coupling a gap in r²SCAN+rVV10 is usually too narrow, so it needn't be nearer the real one than the gap without.", "r²SCAN+rVV10 can choose the wrong magnetic order, or give one to a crystal that really has none."], "caution": "The crystal's structure or ground state is in some doubt; see the notes after the results.", "structure": {"cell": {"a": 6.904, "b": 3.98, "c": 7.591, "beta": 107.53}, "sites": [["K", "1a", 0, 0, 0], ["K", "1e", 0.5, 0.5, 0], ["Sc", "1f", 0, 0.5, 0.5], ["Np", "1g", 0.5, 0, 0.5], ["S", "2m", 0.2172, 0, 0.6969], ["S", "2n", 0.2479, 0.5, 0.2965]], "relaxed_in": "r²SCAN+rVV10", "starting_structure": "a calculated one from the Alexandria database"}, "values": {"sites": {"Np": {"isomer_shift_mm_per_s": 18, "quadrupole_coupling_mm_per_s": null}}}, "ground_state": {"method": "r²SCAN+rVV10", "program": "dft", "energy_above_hull_meV_per_atom": 22, "magnetic_order": "ferromagnetic", "kind_of_order_is_decided_in_this_method": false}, "notes_on_the_results": {"notes": ["At Np the calculation gives a quadrupole coupling eQVzz of +38.45 mm/s, from Vzz = +19.6 at 63° to its shortest bond (to S) and η = 0.41, with Vzz in 10²¹ V/m².", "No quadrupole coupling is given as a value, since the f shell may be partly filled, and this calculation can't be relied on for which of its orbitals are filled.", "No hyperfine field is given, since at Np it usually comes mostly from the 5f electrons' orbital moment, which needs spin–orbit coupling.", "The remaining notes are on the crystal's structure and ground state.", "The magnetic order is undecided, since the lowest states are too close to rank with confidence.", "The gap depends on the order: in r²SCAN+rVV10 and on the same k-points, another state, with opposed spins and no net moment, has a gap that is 0.12 eV wider."]}, "run_times": {"this_property": ["r²SCAN+rVV10 single point with electric field gradients (8 atoms, 288 k-points, spin-polarised, 800 eV cutoff): 25 min on 16 vCPUs (Intel Xeon)."]}}